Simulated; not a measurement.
{"formula": "MgNbVO6", "space_group": "P4_2nm", "property": "infrared spectrum", "method": {"name": "r²SCAN, from the harmonic vibrations at Γ and the Born charges", "program": "dft", "known_error": "In our tests of r²SCAN on 200 measured infrared and Raman lines of 41 crystals, half of the frequencies were within 1.6% and nine in ten within 7%, soft ones worst, but no intensity was compared with a measurement."}, "notes": ["By symmetry, the optical modes are 3B1 + 9B2, seen in Raman spectra alone; 8A1 + 14E, seen in both Raman and infrared spectra; and 3A2, seen in neither.", "Only a few kinds of bond are examined in naming a mode's motion, so it may also stretch others.", "The lines are at their harmonic, transverse frequencies, and a negative one is imaginary. Stability away from Γ wasn't calculated. Intensities are areas, averaged over directions and for a mole of the formula as it's written. A relative one has the largest as 100, and is null where symmetry forbids the line. Brackets give the direction of the field that is absorbed. Only the main shares of the kinetic energy are given.", "The remaining notes are on the crystal's structure and ground state.", "The gap in r²SCAN is typically 20 to 30% too narrow, by our tests."], "caution": "Some of these results are doubtful; see the notes after them.", "values": {"infrared_active_lines": 22, "strongest_line_cm-1": null, "as_calculated_for_the_unstable_structure": {"strongest_line_cm-1": null, "its_intensity_km_per_mol": null, "total_intensity_km_per_mol": 22259, "highest_polar_longitudinal_frequency_cm-1": 848, "lines": [{"frequency_cm-1": -235, "symmetry": "E (⊥ c)", "relative_intensity": 0, "raman_active": true, "kinetic_energy": "V 43%, Nb 33%, O 22%", "motion": "stretches V–O and Nb–O"}, {"frequency_cm-1": -143, "symmetry": "E (⊥ c)", "relative_intensity": 100, "raman_active": true, "kinetic_energy": "O 60%, V 27%", "motion": "stretches V–O and Nb–O"}, {"frequency_cm-1": 133, "symmetry": "B1", "relative_intensity": null, "raman_active": true, "kinetic_energy": "O 100%"}, {"frequency_cm-1": 146, "symmetry": "B2", "relative_intensity": null, "raman_active": true, "kinetic_energy": "Nb 54%, V 21%"}, {"frequency_cm-1": 160, "symmetry": "E (⊥ c)", "relative_intensity": 0, "raman_active": true, "kinetic_energy": "O 40%, Nb 35%, Mg 24%"}, {"frequency_cm-1": 182, "symmetry": "A1 (∥ c)", "relative_intensity": 55, "raman_active": true, "kinetic_energy": "O 65%, Nb 23%", "motion": "stretches V–O and Nb–O"}, {"frequency_cm-1": 193, "symmetry": "A2", "relative_intensity": null, "raman_active": false, "kinetic_energy": "O 100%"}, {"frequency_cm-1": 201, "symmetry": "E (⊥ c)", "relative_intensity": 0, "raman_active": true, "kinetic_energy": "O 55%, V 21%, Mg 20%"}, {"frequency_cm-1": 222, "symmetry": "A2", "relative_intensity": null, "raman_active": false, "kinetic_energy": "O 100%"}, {"frequency_cm-1": 251, "symmetry": "E (⊥ c)", "relative_intensity": 0, "raman_active": true, "kinetic_energy": "Nb 35%, O 33%, V 24%"}, {"frequency_cm-1": 291, "symmetry": "E (⊥ c)", "relative_intensity": 2, "raman_active": true, "kinetic_energy": "Mg 71%, O 20%"}, {"frequency_cm-1": 298, "symmetry": "B2", "relative_intensity": null, "raman_active": true, "kinetic_energy": "O 39%, V 38%, Nb 20%"}, {"frequency_cm-1": 319, "symmetry": "E (⊥ c)", "relative_intensity": 2, "raman_active": true, "kinetic_energy": "O 84%"}, {"frequency_cm-1": 323, "symmetry": "B1", "relative_intensity": null, "raman_active": true, "kinetic_energy": "O 100%"}, {"frequency_cm-1": 324, "symmetry": "A1 (∥ c)", "relative_intensity": 1, "raman_active": true, "kinetic_energy": "V 41%, Nb 33%, O 17%"}, {"frequency_cm-1": 363, "symmetry": "E (⊥ c)", "relative_intensity": 0, "raman_active": true, "kinetic_energy": "Mg 51%, V 21%"}, {"frequency_cm-1": 375, "symmetry": "B2", "relative_intensity": null, "raman_active": true, "kinetic_energy": "Mg 59%, O 28%"}, {"frequency_cm-1": 401, "symmetry": "E (⊥ c)", "relative_intensity": 3, "raman_active": true, "kinetic_energy": "O 92%"}, {"frequency_cm-1": 404, "symmetry": "A1 (∥ c)", "relative_intensity": 1, "raman_active": true, "kinetic_energy": "Mg 75%, V 17%"}, {"frequency_cm-1": 417, "symmetry": "E (⊥ c)", "relative_intensity": 0, "raman_active": true, "kinetic_energy": "O 97%"}, {"frequency_cm-1": 428, "symmetry": "B1", "relative_intensity": null, "raman_active": true, "kinetic_energy": "O 100%"}, {"frequency_cm-1": 436, "symmetry": "B2", "relative_intensity": null, "raman_active": true, "kinetic_energy": "O 83%, Mg 16%"}, {"frequency_cm-1": 445, "symmetry": "E (⊥ c)", "relative_intensity": 0, "raman_active": true, "kinetic_energy": "O 89%"}, {"frequency_cm-1": 452, "symmetry": "A2", "relative_intensity": null, "raman_active": false, "kinetic_energy": "O 100%"}, {"frequency_cm-1": 460, "symmetry": "B2", "relative_intensity": null, "raman_active": true, "kinetic_energy": "O 88%", "motion": "stretches V–O"}, {"frequency_cm-1": 462, "symmetry": "A1 (∥ c)", "relative_intensity": 0, "raman_active": true, "kinetic_energy": "O 89%"}, {"frequency_cm-1": 470, "symmetry": "E (⊥ c)", "relative_intensity": 8, "raman_active": true, "kinetic_energy": "O 92%"}, {"frequency_cm-1": 499, "symmetry": "A1 (∥ c)", "relative_intensity": 3, "raman_active": true, "kinetic_energy": "O 93%"}, {"frequency_cm-1": 556, "symmetry": "E (⊥ c)", "relative_intensity": 7, "raman_active": true, "kinetic_energy": "O 88%", "motion": "stretches Nb–O"}, {"frequency_cm-1": 583, "symmetry": "B2", "relative_intensity": null, "raman_active": true, "kinetic_energy": "O 90%", "motion": "stretches Nb–O"}, {"frequency_cm-1": 587, "symmetry": "A1 (∥ c)", "relative_intensity": 0, "raman_active": true, "kinetic_energy": "O 94%", "motion": "stretches Nb–O"}, {"frequency_cm-1": 594, "symmetry": "E (⊥ c)", "relative_intensity": 8, "raman_active": true, "kinetic_energy": "O 78%", "motion": "stretches V–O"}, {"frequency_cm-1": 671, "symmetry": "B2", "relative_intensity": null, "raman_active": true, "kinetic_energy": "O 83%", "motion": "stretches Nb–O"}, {"frequency_cm-1": 704, "symmetry": "A1 (∥ c)", "relative_intensity": 2, "raman_active": true, "kinetic_energy": "O 98%"}, {"frequency_cm-1": 770, "symmetry": "B2", "relative_intensity": null, "raman_active": true, "kinetic_energy": "O 81%, V 16%", "motion": "stretches V–O"}, {"frequency_cm-1": 829, "symmetry": "A1 (∥ c)", "relative_intensity": 0, "raman_active": true, "kinetic_energy": "O 100%", "motion": "stretches Nb–O and V–O"}, {"frequency_cm-1": 857, "symmetry": "B2", "relative_intensity": null, "raman_active": true, "kinetic_energy": "O 95%", "motion": "stretches Nb–O and V–O"}]}}, "structure": {"cell": {"a": 4.641, "c": 8.901}, "sites": [["Mg", "2a", 0, 0, 0], ["Nb", "2a", 0, 0, 0.3316], ["V", "2a", 0, 0, 0.6673], ["O", "4c", 0.1865, 0.1865, 0.5166], ["O", "4c", 0.198, 0.198, 0.824], ["O", "4c", 0.2104, 0.2104, 0.1809]], "relaxed_in": "r²SCAN", "starting_structure": "a calculated one from the Alexandria database"}, "ground_state": {"method": "r²SCAN", "program": "dft", "energy_above_hull_meV_per_atom": 101, "magnetic_order": "none"}, "notes_on_the_results": {"notes": ["The mode at 143i cm⁻¹ would give the strongest line if its frequency were real. No line or strength counts as a value, since the structure is unstable.", "The Born charges, as means over directions and each element's atoms, are 2.40 for Mg, 8.16 for Nb, 8.19 for V and −3.13 for O. A line's dipole needn't follow from the mean Born charges, since their principal values run from −6.58 to −1.36 for O.", "An imaginary frequency means that in r²SCAN the crystal would distort along that vibration. Moving the atoms along the vibration at 235i cm⁻¹ would lower the space group to Cm or Pc, or further, depending on how its components are combined."]}, "run_times": {"this_property": ["r²SCAN DFPT Γ-point phonons, permittivity and Born charges with their ground state (18 atoms, 128 k-points, further k-points of its own for the field's response): 72 s on 16 vCPUs (Intel Xeon)."]}}